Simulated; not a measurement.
{"subject": "A step of wet etching: the Si–O bond of Si(OH)–O at a bridgehead of the cage Si(OSiH₂O)₃SiH, attacked in water by water, with 3 further water molecules", "context": "The cluster is a free molecule that stands for one site of SiO₂, with no lattice to hold it. The etchant is met in rinses and every aqueous bath. Clusters and etchants are crossed systematically, so this needn't be a workable etch, and one step's rate isn't a film's etch rate.", "cluster_smiles": "O[Si:1]12O[SiH2]O[SiH](O[SiH2]O1)O[SiH2][O:2]2", "etchant_smiles": "[OH2:3]", "numbered_atoms": "1 is the centre, 2 leaves it, and 3 or an atom like it attacks. Protons on N, O, S and halogens are free to move, so the names are of the starting forms.", "total_charge": 0, "method": {"search": "A learned potential (OrbMol-v2), with a correction for the solvent that we fitted to DFT, searched at random for the complexes, intermediates and saddles, with protons passing directly or by way of the other molecules. It kept only paths on which the named etchant breaks the named bond, though a water may bind the centre too, and which leave the cluster's other bonds whole. So an attack by another of the molecules, on another bond or on a capping group may be faster. Most of that search ran on a quicker network that we taught to copy the potential, which then refined the lowest. All structures are closed shells, so no path by way of radicals, or of the solid's own electrons and holes, was searched.", "structures_and_vibrations": "B3LYP-D4 in PySCF, in a C-PCM continuum of water with SMD's radii (but at least 2 Å for metals), then converged the lowest candidates, followed each saddle downhill to both its ends by relaxations in short steps, and gave the vibrations, by differences of its forces. Its basis is def2-SVP on H to F, and def2-TZVP on heavier atoms without the main groups' f functions, with diffuse functions on N, chalcogens and halogens. Every structure, vibration and energy here is from DFT or beyond. ", "energies": "Final energies are single points by PySCF, in the def2-TZVPD basis with density fitting, in SMD's continuum of water at 25 °C, with SMD18's radii for Br and I and at least 2 Å for each metal. Elements past Kr have def2's scalar-relativistic core potentials, and there is no other relativity, no spin–orbit coupling and no counterpoise correction. The second continuum is C-PCM, with 1.2 times the van der Waals radii (1.32 Å for H, and at least 2.4 Å for metals) and no surface tensions. The values in a vacuum are on the same structures. There most ions with two or more negative charges don't bind their last electrons, which only the basis holds in. CCSD(T) is a composite estimate of its basis limit in a vacuum, with ωB97M-V's solvation energy added: Hartree–Fock in quadruple zeta, MP2's correlation extrapolated from triple and quadruple zeta (both by PySCF), and Psi4's DLPNO-CCSD(T) less its local MP2 in triple zeta, with its normal cut-offs, but for a tight one on pairs and looser ones on triples. The bases are jun-cc-pV(n+d)Z for H, B to F and Al to Cl, cc-pwCVnZ for the d block, and aug-cc-pwCVnZ less its highest diffuse shell for the heavier p block, with core potentials from Cu on. The d block's outer cores and the heavier p block's d shells are correlated, and other cores are frozen. On 14 small reactions of ours, the local approximation was 0.014 eV (0.6% of their mean size) from canonical CCSD(T) on average, and at most 0.04 eV (3%), and bound every complex a little too weakly.", "charges_and_bond_orders": "Charges, Wiberg's bond orders (both in intrinsic atomic orbitals) and frontier levels are ωB97M-V's in SMD. Atoms are numbered by their lines in that point's own structure, and angles are in degrees.", "free_energies": "A free energy adds to each method's energy the zero-point and thermal terms of a rigid rotor and harmonic oscillator, with Grimme's free-rotor entropy for soft modes, at 1 mol/L. Each state is the lowest arrangement that was found for it, with no symmetry number or entropy of conformers, so values are for one bond. Changes of conformer and of hydrogen bonds, the moves of protons away from an intermediate's centre or within the reactants' and products' complexes, and a metal's uptake of water are all taken to be fast.", "barriers_and_rates": "The barrier is the largest rise in free energy along the path, from the separate reactants, their complex, or any intermediate that is reached before that rise's top. B3LYP-D4, with estimated thermal terms, judges which minima off the path are so reached. But where such a minimum seemed deep enough to raise the barrier, and its way in lay within about 30 kJ/mol of that top, ωB97M-V at 25 °C settles it for all methods. Every method's barrier is along the path that is lowest by ωB97M-V, which needn't be its own lowest. Rates are Eyring's, with no tunnelling or recrossing. The continuum is that of pure water at 25 °C at every temperature, which is a rough stand-in for a hot or concentrated bath, and its own entropy is counted in the energy. Bringing molecules together costs a gas's entropy here, so a barrier from the separate reactants probably grows too fast with temperature, by roughly 15 kJ/mol in 100 K, and these rates give no reliable activation energy."}, "known_errors": "These calculations missed their check against measurements, in every method. On 31 measured rates of molecules in water, ωB97M-V's barriers are 13 kJ/mol (17%) off on average, which is over a hundredfold in rate. It orders 49 of 53 clearly different pairs of molecules' rates rightly, but its differences are about as far off as the measured ones are large. Against 19 etch rates of Si, Ge and their compounds, each taken as one site's barrier, it's 27 kJ/mol (30%) off, and orders only 16 of 21 clear pairs rightly, so it doesn't predict selectivities. Its 22 activation energies are 30 kJ/mol (51%) too low on average. No molecule tested an oxidation, fluoride's attack on Si, or any bond of Si or Ge but Si–O, and nothing tested HfO₂, ZrO₂, a low-k film or any III–V compound but AlN. For Si–O bonds, ωB97M-V's barriers are 13 kJ/mol (19%) too high on average for four methylsiloxanes with H₃O⁺ and OH⁻, but 30 (30%) too low against six etch rates of silica. In our own tests, three new searches in place of the one, with an earlier and less thorough way of following them up, moved 102 barriers by 4 kJ/mol (6%) on average, 13 of them by over 10, and by at most 26. Converging and vibrating the structures again in a triple-zeta basis on every atom moved 21 smaller cases' barriers by 1.2 kJ/mol (1.4%) on average, and by at most 4. The forces leave out the grid's response. Adding it, on a finer grid, moved 34 structures' free energies by 0.3 kJ/mol on average (0.4% of a typical barrier), and by at most 3.", "separate_reactants": {"about": "The zero of every level is the cluster alone at 1 mol/L, and the etchant together with its waters at 13.8 mol/L, which is pure water's 55.3 shared among such clusters, each in the continuum.", "cluster": {"centre": "Si2", "centre's_charge": 1.95, "centre's_neighbours": [{"atoms": "Si2–O12", "group": "O(Si), which leaves", "length_ang": 1.628, "bond_order": 0.71, "charge": -1.02, "hydrogen_bonds_accepted": 0}, {"atoms": "Si2–O1", "group": "OH", "length_ang": 1.62, "bond_order": 0.79, "charge": -0.9, "hydrogen_bonds_accepted": 0, "angle_from_the_leaving_atom": 111}, {"atoms": "Si2–O3", "group": "O(Si)", "length_ang": 1.624, "bond_order": 0.72, "charge": -1.01, "hydrogen_bonds_accepted": 0, "angle_from_the_leaving_atom": 109}, {"atoms": "Si2–O9", "group": "O(Si)", "length_ang": 1.628, "bond_order": 0.71, "charge": -1.02, "hydrogen_bonds_accepted": 0, "angle_from_the_leaving_atom": 108}], "highest_filled_eV": -10.723, "lowest_empty_eV": 0.723, "imaginary_modes_counted_as_real_per_cm": ["5i"]}, "etchant_with_its_waters": {"molecules": "4 H₂O", "highest_filled_eV": -11.552}}, "mechanism": "associative: the centre takes a new group, and the bond breaks afterwards", "lowest_path_found": [{"point": "the reactants' complex", "molecules": "Si₅H₈O₇ + 4 H₂O", "free_energy_at_25_C_kJ_per_mol": {"ωB97M-V": 17.7, "PBE0-D3(BJ)": 13.8, "r²SCAN-D4": 12.4, "LC-ωPBE-D3(BJ)": 16.1, "ωB97M-V in C-PCM": 19.7}, "energy_without_thermal_terms_by_ωB97M-V_kJ_per_mol": -35.4, "centre": "Si2", "centre's_charge": 1.93, "centre's_neighbours": [{"atoms": "Si2–O12", "group": "O(Si), which leaves", "length_ang": 1.629, "bond_order": 0.71, "charge": -1.01, "hydrogen_bonds_accepted": 0}, {"atoms": "Si2–O1", "group": "OH", "length_ang": 1.613, "bond_order": 0.8, "charge": -0.91, "hydrogen_bonds_accepted": 1, "angle_from_the_leaving_atom": 109}, {"atoms": "Si2–O3", "group": "O(Si)", "length_ang": 1.631, "bond_order": 0.72, "charge": -1.01, "hydrogen_bonds_accepted": 0, "angle_from_the_leaving_atom": 108}, {"atoms": "Si2–O9", "group": "O(Si)", "length_ang": 1.629, "bond_order": 0.71, "charge": -1.01, "hydrogen_bonds_accepted": 0, "angle_from_the_leaving_atom": 109}]}, {"point": "saddle 1", "what": "Between the two ends of its descents, Si2–O15 forms.", "unstable_mode_per_cm": "80i", "that_mode_mostly_changes": ["Si2–O15"], "free_energy_at_25_C_kJ_per_mol": {"ωB97M-V": 50.7, "PBE0-D3(BJ)": 55.7, "r²SCAN-D4": 51.8, "LC-ωPBE-D3(BJ)": 52.2, "ωB97M-V in C-PCM": 56.6}, "energy_without_thermal_terms_by_ωB97M-V_kJ_per_mol": -7.6, "centre": "Si2", "centre's_charge": 1.88, "centre's_neighbours": [{"atoms": "Si2–O12", "group": "O(Si), which leaves", "length_ang": 1.663, "bond_order": 0.65, "charge": -1.0, "hydrogen_bonds_accepted": 1}, {"atoms": "Si2–O1", "group": "OH", "length_ang": 1.642, "bond_order": 0.77, "charge": -0.89, "hydrogen_bonds_accepted": 0, "angle_from_the_leaving_atom": 118}, {"atoms": "Si2–O3", "group": "O(Si)", "length_ang": 1.69, "bond_order": 0.62, "charge": -1.02, "hydrogen_bonds_accepted": 0, "angle_from_the_leaving_atom": 98}, {"atoms": "Si2–O9", "group": "O(Si)", "length_ang": 1.645, "bond_order": 0.69, "charge": -1.01, "hydrogen_bonds_accepted": 0, "angle_from_the_leaving_atom": 114}, {"atoms": "Si2–O15", "group": "OH₂", "length_ang": 2.16, "bond_order": 0.27, "charge": -0.74, "hydrogen_bonds_accepted": 0, "angle_from_the_leaving_atom": 85}]}, {"point": "intermediate 1", "what": "an adduct", "molecules": "Si₅H₁₀O₈ + 3 H₂O", "free_energy_at_25_C_kJ_per_mol": {"ωB97M-V": 48.4, "PBE0-D3(BJ)": 50.2, "r²SCAN-D4": 45.9, "LC-ωPBE-D3(BJ)": 47.7, "ωB97M-V in C-PCM": 54.2}, "energy_without_thermal_terms_by_ωB97M-V_kJ_per_mol": -12.1, "centre": "Si2", "centre's_charge": 1.87, "centre's_neighbours": [{"atoms": "Si2–O12", "group": "O(Si), which leaves", "length_ang": 1.731, "bond_order": 0.58, "charge": -1.02, "hydrogen_bonds_accepted": 0}, {"atoms": "Si2–O1", "group": "OH", "length_ang": 1.67, "bond_order": 0.71, "charge": -0.87, "hydrogen_bonds_accepted": 1, "angle_from_the_leaving_atom": 93}, {"atoms": "Si2–O3", "group": "O(Si)", "length_ang": 1.66, "bond_order": 0.67, "charge": -1.01, "hydrogen_bonds_accepted": 0, "angle_from_the_leaving_atom": 94}, {"atoms": "Si2–O9", "group": "O(Si)", "length_ang": 1.662, "bond_order": 0.66, "charge": -1.01, "hydrogen_bonds_accepted": 0, "angle_from_the_leaving_atom": 95}, {"atoms": "Si2–O15", "group": "OH₂", "length_ang": 1.926, "bond_order": 0.39, "charge": -0.71, "hydrogen_bonds_accepted": 0, "angle_from_the_leaving_atom": 175}]}, {"point": "saddle 2", "what": "Between the two ends of its descents, Si2–O12 breaks, H26 moves from O13 to O12, H28 moves from O14 to O13 and H30 moves from O15 to O14.", "unstable_mode_per_cm": "562i", "that_mode_mostly_changes": ["O14–H28", "O13–H28"], "free_energy_at_25_C_kJ_per_mol": {"ωB97M-V": 93.5, "PBE0-D3(BJ)": 89.3, "r²SCAN-D4": 79.3, "LC-ωPBE-D3(BJ)": 90.1, "ωB97M-V in C-PCM": 104.6}, "energy_without_thermal_terms_by_ωB97M-V_kJ_per_mol": 35.7, "centre": "Si2", "centre's_charge": 1.86, "centre's_neighbours": [{"atoms": "Si2–O12", "group": "O(Si), which leaves", "length_ang": 1.832, "bond_order": 0.47, "charge": -0.99, "hydrogen_bonds_accepted": 1}, {"atoms": "Si2–O1", "group": "OH", "length_ang": 1.754, "bond_order": 0.58, "charge": -0.9, "hydrogen_bonds_accepted": 1, "angle_from_the_leaving_atom": 175}, {"atoms": "Si2–O3", "group": "O(Si)", "length_ang": 1.68, "bond_order": 0.63, "charge": -1.01, "hydrogen_bonds_accepted": 0, "angle_from_the_leaving_atom": 89}, {"atoms": "Si2–O9", "group": "O(Si)", "length_ang": 1.682, "bond_order": 0.65, "charge": -1.01, "hydrogen_bonds_accepted": 0, "angle_from_the_leaving_atom": 89}, {"atoms": "Si2–O15", "group": "OH", "length_ang": 1.688, "bond_order": 0.69, "charge": -0.85, "hydrogen_bonds_accepted": 1, "angle_from_the_leaving_atom": 87}], "other_changing_bonds": [{"atoms": "O12–H26", "length_ang": 1.58, "bond_order": 0.15}, {"atoms": "O13–H28", "length_ang": 1.196, "bond_order": 0.43}, {"atoms": "O14–H28", "length_ang": 1.22, "bond_order": 0.41}, {"atoms": "O15–H30", "length_ang": 1.575, "bond_order": 0.16}]}, {"point": "the products' complex", "molecules": "Si₅H₁₀O₈ + 3 H₂O", "free_energy_at_25_C_kJ_per_mol": {"ωB97M-V": 16.3, "PBE0-D3(BJ)": 10.7, "r²SCAN-D4": 7.7, "LC-ωPBE-D3(BJ)": 18.3, "ωB97M-V in C-PCM": 19.7}, "energy_without_thermal_terms_by_ωB97M-V_kJ_per_mol": -41.5, "centre": "Si2", "centre's_charge": 1.94, "centre's_neighbours": [{"atoms": "Si2–O12", "group": "OH(Si), which leaves", "length_ang": 3.638, "bond_order": 0, "charge": -0.9, "hydrogen_bonds_accepted": 1}, {"atoms": "Si2–O1", "group": "OH", "length_ang": 1.617, "bond_order": 0.8, "charge": -0.93, "hydrogen_bonds_accepted": 0}, {"atoms": "Si2–O3", "group": "O(Si)", "length_ang": 1.625, "bond_order": 0.72, "charge": -1.01, "hydrogen_bonds_accepted": 0}, {"atoms": "Si2–O9", "group": "O(Si)", "length_ang": 1.63, "bond_order": 0.7, "charge": -1.02, "hydrogen_bonds_accepted": 0}, {"atoms": "Si2–O13", "group": "OH", "length_ang": 1.638, "bond_order": 0.74, "charge": -0.91, "hydrogen_bonds_accepted": 1}]}], "barrier": {"at_25_C_kJ_per_mol": {"ωB97M-V": 93.5, "PBE0-D3(BJ)": 89.3, "r²SCAN-D4": 79.3, "LC-ωPBE-D3(BJ)": 90.1, "ωB97M-V in C-PCM": 104.6}, "range_over_the_methods_kJ_per_mol": 25.3, "that_range_as_percent_of_ωB97M-V's_barrier": 27, "by_ωB97M-V_it_runs": "from the separate reactants to saddle 2", "its_parts_by_ωB97M-V_kJ_per_mol": {"energy_in_a_vacuum": 59.6, "the_continuum": -23.9, "zero_point_energy": 3.4, "thermal_enthalpy": -5.4, "minus_T_times_entropy": 59.8}, "the_same_rise_by_the_structures'_B3LYP-D4_kJ_per_mol": 98.3}, "rates": [{"celsius": 25, "barrier_by_ωB97M-V_kJ_per_mol": 93.5, "log10_of_the_rate_per_second_in_pure_water": {"ωB97M-V": -3.6, "PBE0-D3(BJ)": -2.8, "r²SCAN-D4": -1.1, "LC-ωPBE-D3(BJ)": -3.0, "ωB97M-V in C-PCM": -5.5}}, {"celsius": 80, "barrier_by_ωB97M-V_kJ_per_mol": 104.7, "log10_of_the_rate_per_second_in_pure_water": {"ωB97M-V": -2.6, "PBE0-D3(BJ)": -2.0, "r²SCAN-D4": -0.5, "LC-ωPBE-D3(BJ)": -2.1, "ωB97M-V in C-PCM": -4.3}}, {"celsius": 160, "barrier_by_ωB97M-V_kJ_per_mol": 121.1, "log10_of_the_rate_per_second_in_pure_water": {"ωB97M-V": -1.6, "PBE0-D3(BJ)": -1.1, "r²SCAN-D4": 0.1, "LC-ωPBE-D3(BJ)": -1.2, "ωB97M-V in C-PCM": -3.0}}], "another_path": {"mechanism": "associative: the centre takes a new group, and the bond breaks afterwards", "points": ["the reactants' complex", {"point": "saddle 3", "what": "Between the two ends of its descents, Si2–O13 forms, H25 moves from O13 to O14 and H28 moves from O14 to O15.", "unstable_mode_per_cm": "641i", "that_mode_mostly_changes": ["O14–H28", "O15–H28"], "free_energy_at_25_C_kJ_per_mol": {"ωB97M-V": 84.1, "PBE0-D3(BJ)": 78.7, "r²SCAN-D4": 69.2, "LC-ωPBE-D3(BJ)": 80.3, "ωB97M-V in C-PCM": 94.7}, "energy_without_thermal_terms_by_ωB97M-V_kJ_per_mol": 21.8, "note": "By ωB97M-V, with the thermal terms, it lies under a neighbouring minimum, and so is no barrier from that side.", "centre": "Si2", "centre's_charge": 1.85, "centre's_neighbours": [{"atoms": "Si2–O12", "group": "O(Si), which leaves", "length_ang": 1.679, "bond_order": 0.66, "charge": -1.01, "hydrogen_bonds_accepted": 0}, {"atoms": "Si2–O1", "group": "OH", "length_ang": 1.691, "bond_order": 0.69, "charge": -0.87, "hydrogen_bonds_accepted": 1, "angle_from_the_leaving_atom": 128}, {"atoms": "Si2–O3", "group": "O(Si)", "length_ang": 1.749, "bond_order": 0.55, "charge": -1.02, "hydrogen_bonds_accepted": 0, "angle_from_the_leaving_atom": 92}, {"atoms": "Si2–O9", "group": "O(Si)", "length_ang": 1.712, "bond_order": 0.59, "charge": -1.0, "hydrogen_bonds_accepted": 1, "angle_from_the_leaving_atom": 112}, {"atoms": "Si2–O13", "group": "OH", "length_ang": 1.792, "bond_order": 0.54, "charge": -0.87, "hydrogen_bonds_accepted": 1, "angle_from_the_leaving_atom": 90}], "other_changing_bonds": [{"atoms": "O13–H25", "length_ang": 1.538, "bond_order": 0.19}, {"atoms": "O14–H25", "length_ang": 1.034, "bond_order": 0.65}, {"atoms": "O14–H28", "length_ang": 1.218, "bond_order": 0.41}, {"atoms": "O15–H28", "length_ang": 1.206, "bond_order": 0.42}]}, {"point": "intermediate 2", "what": "an adduct", "molecules": "Si₅H₉O₈⁻ + H₃O⁺ + 2 H₂O", "free_energy_at_25_C_kJ_per_mol": {"ωB97M-V": 86.2, "PBE0-D3(BJ)": 82.2, "r²SCAN-D4": 74.8, "LC-ωPBE-D3(BJ)": 84.4, "ωB97M-V in C-PCM": 97.3}, "energy_without_thermal_terms_by_ωB97M-V_kJ_per_mol": 15.2, "centre": "Si2", "centre's_charge": 1.86, "centre's_neighbours": [{"atoms": "Si2–O12", "group": "O(Si), which leaves", "length_ang": 1.774, "bond_order": 0.54, "charge": -1.02, "hydrogen_bonds_accepted": 0}, {"atoms": "Si2–O1", "group": "OH", "length_ang": 1.706, "bond_order": 0.66, "charge": -0.85, "hydrogen_bonds_accepted": 1, "angle_from_the_leaving_atom": 88}, {"atoms": "Si2–O3", "group": "O(Si)", "length_ang": 1.704, "bond_order": 0.6, "charge": -1.0, "hydrogen_bonds_accepted": 1, "angle_from_the_leaving_atom": 92}, {"atoms": "Si2–O9", "group": "O(Si)", "length_ang": 1.683, "bond_order": 0.66, "charge": -1.01, "hydrogen_bonds_accepted": 0, "angle_from_the_leaving_atom": 91}, {"atoms": "Si2–O14", "group": "OH", "length_ang": 1.757, "bond_order": 0.57, "charge": -0.88, "hydrogen_bonds_accepted": 1, "angle_from_the_leaving_atom": 173}]}, {"point": "held point 1", "what": "No clearly lower saddle was found for this part, in which Si2–O12 breaks, while H27 moves from O13 to O12 and H32 moves from O16 to O13. So B3LYP-D4 held that bond at a series of lengths, and relaxed each structure from its neighbour, starting from an arrangement that the learned potential had searched for. This is that scan's highest point.", "scan's_lengths_ang": [1.81, 1.94, 2.1, 2.18, 2.22, 2.3, 2.46], "scan's_B3LYP-D4_energies_above_a_minimum_with_the_bond_whole_kJ_per_mol": [8.9, 12.2, 20.4, -5.2, -7.2, -11.6, -21.7], "free_energy_at_25_C_kJ_per_mol": {"ωB97M-V": 94.6, "PBE0-D3(BJ)": 93.0, "r²SCAN-D4": 81.3, "LC-ωPBE-D3(BJ)": 93.8, "ωB97M-V in C-PCM": 106.0}, "energy_without_thermal_terms_by_ωB97M-V_kJ_per_mol": 35.2, "centre": "Si2", "centre's_charge": 1.86, "centre's_neighbours": [{"atoms": "Si2–O12", "group": "O(Si), which leaves", "length_ang": 2.105, "bond_order": 0.32, "charge": -1.01, "hydrogen_bonds_accepted": 1}, {"atoms": "Si2–O1", "group": "OH", "length_ang": 1.659, "bond_order": 0.74, "charge": -0.9, "hydrogen_bonds_accepted": 0, "angle_from_the_leaving_atom": 83}, {"atoms": "Si2–O3", "group": "O(Si)", "length_ang": 1.652, "bond_order": 0.67, "charge": -1.01, "hydrogen_bonds_accepted": 0, "angle_from_the_leaving_atom": 88}, {"atoms": "Si2–O9", "group": "O(Si)", "length_ang": 1.654, "bond_order": 0.68, "charge": -1.01, "hydrogen_bonds_accepted": 0, "angle_from_the_leaving_atom": 84}, {"atoms": "Si2–O14", "group": "OH", "length_ang": 1.718, "bond_order": 0.6, "charge": -0.9, "hydrogen_bonds_accepted": 1, "angle_from_the_leaving_atom": 171}]}, "the products' complex"], "barrier_at_25_C_kJ_per_mol": {"ωB97M-V": 94.6, "PBE0-D3(BJ)": 93.0, "r²SCAN-D4": 81.3, "LC-ωPBE-D3(BJ)": 93.8, "ωB97M-V in C-PCM": 106.0}}, "net_reaction": {"about": "That bond's reaction with the neutral reagent, between separate molecules in the continuum with no explicit water, each at 1 mol/L but for water, which is pure. Against eight measured equilibria, ωB97M-V's net reactions are 28 kJ/mol (109%) too favourable for the four in which HF replaces a borate's OH, and 6 (47%) off on average for the rest.", "smiles": "O + O[Si]12O[SiH2]O[SiH](O[SiH2]O1)O[SiH2]O2 >> O[SiH2]O[SiH]1O[SiH2]O[Si](O)(O)O[SiH2]O1", "free_energy_at_25_C_kJ_per_mol": {"ωB97M-V": 17.4, "PBE0-D3(BJ)": 15.2, "r²SCAN-D4": 13.5, "LC-ωPBE-D3(BJ)": 19.3, "CCSD(T)": 20.2, "ωB97M-V in C-PCM": 17.1}, "energy_without_thermal_terms_by_ωB97M-V_kJ_per_mol": -15.3}, "other_saddles_or_held_points": {"about": "These are the structures' own B3LYP-D4 energies, with no thermal terms, above the reactants' complex. None is on the paths above.", "list": [{"between": ["intermediate 2", "intermediate 1"], "is_a_saddle": true, "energy_kJ_per_mol": 65.9, "changing_bonds_ang": ["O–H 1.21", "O–H 1.04", "O–H 1.49", "O–H 1.22"]}]}, "starts_in_the_search": 9928, "series": ["SiOH with three bridges to a siloxane cage, in which what changes is the cage", "Si(OH)–O at a bridgehead of the cage Si(OSiH₂O)₃SiH with each etchant"], "structures_ang": {"the separate cluster": ["O 3.121 0.729 -0.788", "Si 1.586 0.390 -0.397", "O 1.394 -1.207 -0.616", "Si 0.344 -2.466 -0.473", "O -1.126 -1.880 -0.032", "Si -1.972 -0.577 0.472", "O -1.978 0.540 -0.719", "Si -1.043 1.428 -1.739", "O 0.536 1.197 -1.345", "O -1.230 0.056 1.782", "Si 0.129 0.795 2.339", "O 1.268 0.768 1.154", "H 3.446 1.640 -0.723", "H 0.219 -3.132 -1.781", "H 0.834 -3.377 0.578", "H -3.339 -0.963 0.806", "H -1.264 0.962 -3.120", "H -1.373 2.854 -1.568", "H -0.185 2.198 2.667", "H 0.635 0.046 3.503"], "the reactants' complex": ["O -0.060 0.801 2.054", "Si -0.580 -0.167 0.873", "O -2.050 -0.787 1.214", "Si -3.318 -1.582 0.532", "O -2.793 -2.372 -0.812", "Si -1.649 -2.453 -1.974", "O -1.386 -0.952 -2.565", "Si -0.685 0.487 -2.175", "O -0.686 0.636 -0.540", "O -0.262 -3.004 -1.308", "Si 0.742 -2.856 -0.013", "O 0.465 -1.406 0.706", "O 2.720 0.639 2.375", "O -0.002 3.356 1.590", "O 2.936 1.003 -0.348", "O 1.387 3.226 -0.727", "H -0.088 1.804 1.908", "H -4.349 -0.602 0.139", "H -3.824 -2.574 1.495", "H -2.083 -3.346 -3.045", "H -1.491 1.576 -2.751", "H 0.704 0.487 -2.670", "H 0.453 -3.937 0.949", "H 2.135 -2.889 -0.491", "H 1.738 0.626 2.406", "H 2.993 -0.235 2.693", "H 2.898 0.808 0.621", "H 0.488 3.384 0.725", "H 2.005 3.959 -0.869", "H 2.562 0.218 -0.777", "H -0.877 3.729 1.404", "H 1.959 2.422 -0.621"], "saddle 1": ["O 0.766 0.582 -2.488", "Si 0.084 -0.069 -1.144", "O -1.503 0.005 -1.722", "Si -2.969 0.513 -1.246", "O -3.396 -0.258 0.155", "Si -2.708 -1.186 1.308", "O -1.993 -2.477 0.610", "Si -0.896 -2.912 -0.539", "O 0.145 -1.678 -0.808", "O -1.567 -0.310 2.086", "Si -0.322 0.730 1.814", "O -0.114 0.901 0.193", "O 2.581 -2.099 1.403", "O 0.778 3.573 -0.389", "O 2.145 -0.200 -0.513", "O 3.080 2.201 0.307", "H 1.733 0.598 -2.499", "H -3.958 0.155 -2.281", "H -2.978 1.967 -0.976", "H -3.718 -1.637 2.263", "H -1.623 -3.260 -1.776", "H -0.118 -4.053 -0.022", "H 0.887 0.165 2.443", "H -0.661 2.058 2.355", "H 1.996 -1.940 2.161", "H 2.317 -2.973 1.074", "H 0.701 3.794 -1.330", "H 2.348 2.798 0.018", "H 2.294 -0.881 0.191", "H 0.277 2.741 -0.286", "H 2.533 0.654 -0.182", "H 3.863 2.498 -0.181"], "intermediate 1": ["O 1.758 -0.323 -1.765", "Si 0.862 0.070 -0.411", "O 1.082 1.453 0.482", "Si 1.386 1.813 2.047", "O 0.355 0.987 3.031", "Si -0.395 -0.444 3.266", "O -1.684 -0.540 2.262", "Si -1.979 -0.716 0.648", "O -0.556 -0.755 -0.142", "O 0.643 -1.658 2.930", "Si 1.614 -2.142 1.675", "O 1.824 -0.919 0.634", "O -1.553 3.138 -0.473", "O 0.546 -1.567 -3.949", "O -0.078 1.234 -1.624", "O -1.591 0.027 -3.419", "H 2.476 -0.936 -1.548", "H 1.126 3.252 2.236", "H 2.773 1.463 2.413", "H -0.853 -0.541 4.651", "H -2.800 0.434 0.215", "H -2.674 -1.996 0.422", "H 0.962 -3.308 1.038", "H 2.922 -2.519 2.249", "H -0.997 3.795 -0.023", "H -2.103 2.760 0.232", "H 0.454 -2.505 -3.726", "H 1.025 -1.169 -3.186", "H -0.682 0.791 -2.296", "H -0.616 1.945 -1.173", "H -2.316 -0.464 -3.002", "H -0.930 -0.659 -3.691"], "saddle 2": ["O 1.037 -1.643 -1.647", "Si 0.194 -0.577 -0.539", "O 0.439 -1.558 0.804", "Si 1.629 -2.184 1.717", "O 2.218 -0.976 2.682", "Si 1.778 0.584 2.920", "O 2.265 1.480 1.647", "Si 1.949 1.891 0.083", "O 1.357 0.620 -0.749", "O 0.152 0.667 3.052", "Si -1.178 0.480 2.083", "O -0.766 0.580 0.507", "O -1.892 2.579 -0.685", "O -2.984 0.978 -2.107", "O -1.217 -0.785 -1.442", "O -0.519 -2.509 -3.615", "H 2.001 -1.584 -1.600", "H 2.749 -2.690 0.896", "H 1.064 -3.243 2.576", "H 2.409 1.081 4.142", "H 3.234 2.276 -0.535", "H 1.007 3.030 0.080", "H -1.823 -0.802 2.433", "H -2.084 1.610 2.379", "H -1.261 3.129 -1.179", "H -1.352 1.875 -0.182", "H -3.868 0.757 -1.770", "H -2.501 1.877 -1.438", "H -1.124 -1.383 -2.214", "H -2.364 0.214 -1.850", "H -0.786 -3.427 -3.457", "H 0.237 -2.348 -2.994"], "the products' complex": ["O 2.577 -0.846 -1.625", "Si 1.054 -0.678 -1.108", "O 0.084 -1.348 -2.227", "Si -1.405 -1.799 -2.734", "O -2.544 -0.853 -2.029", "Si -3.007 0.566 -1.375", "O -1.824 1.668 -1.587", "Si -0.333 2.178 -1.128", "O 0.652 0.892 -0.929", "O -3.275 0.352 0.217", "Si -2.833 -0.494 1.558", "O -1.201 -0.506 1.741", "O 0.892 -1.417 0.345", "O 2.594 -0.104 2.146", "O 4.368 0.275 0.035", "O 0.318 1.362 2.792", "H 3.299 -0.455 -1.059", "H -1.459 -1.628 -4.198", "H -1.663 -3.194 -2.328", "H -4.232 1.043 -2.017", "H -0.431 2.890 0.162", "H 0.192 3.046 -2.199", "H -3.483 0.164 2.709", "H -3.247 -1.901 1.394", "H 0.070 -1.197 0.858", "H 2.058 -0.736 1.614", "H 3.873 0.181 0.882", "H 2.930 -0.617 2.898", "H 0.308 2.188 2.283", "H 5.177 -0.247 0.154", "H -0.702 0.267 2.150", "H 1.195 0.950 2.605"], "saddle 3": ["O 1.700 0.784 1.348", "Si 0.263 0.888 0.463", "O 1.224 0.727 -0.990", "Si 1.423 -0.315 -2.204", "O 0.101 -0.261 -3.211", "Si -1.368 0.448 -3.132", "O -2.269 -0.307 -1.993", "Si -2.132 -0.825 -0.436", "O -0.616 -0.538 0.109", "O -1.201 2.018 -2.720", "Si -0.586 3.023 -1.565", "O -0.496 2.269 -0.117", "O -0.575 1.083 2.035", "O -0.401 -1.011 3.505", "O 0.454 -2.479 1.783", "O 2.926 -1.656 1.442", "H 1.571 0.942 2.295", "H 2.597 0.085 -3.009", "H 1.568 -1.715 -1.745", "H -2.042 0.349 -4.426", "H -2.356 -2.283 -0.394", "H -3.132 -0.093 0.370", "H -1.533 4.146 -1.418", "H 0.735 3.507 -2.016", "H -0.542 -0.141 2.966", "H -1.477 1.427 1.959", "H -1.275 -1.305 3.810", "H 0.033 -1.810 2.695", "H 1.442 -2.291 1.691", "H 0.058 -2.017 1.007", "H 3.291 -1.925 0.584", "H 2.617 -0.725 1.316"], "intermediate 2": ["O 0.893 0.508 -2.001", "Si -0.023 -0.398 -0.882", "O 0.267 -0.089 0.769", "Si -0.091 -0.884 2.154", "O -1.724 -0.885 2.377", "Si -3.074 -0.303 1.659", "O -3.416 -1.213 0.348", "Si -2.822 -1.656 -1.127", "O -1.191 -1.581 -1.144", "O -2.816 1.243 1.198", "Si -1.918 1.980 0.009", "O -1.264 0.868 -0.962", "O 3.783 -1.146 -0.490", "O 1.241 -1.612 -1.004", "O 3.217 1.232 -1.107", "O 2.128 2.007 1.094", "H 0.426 1.319 -2.252", "H 0.352 -2.293 2.088", "H 0.546 -0.159 3.269", "H -4.188 -0.365 2.603", "H -3.200 -3.068 -1.339", "H -3.428 -0.792 -2.160", "H -0.904 2.818 0.689", "H -2.843 2.829 -0.772", "H 4.332 -1.621 -1.133", "H 3.599 0.296 -0.854", "H 2.831 -1.419 -0.679", "H 0.963 -2.470 -0.656", "H 2.890 1.642 -0.226", "H 2.345 0.991 -1.579", "H 1.690 2.872 1.049", "H 1.399 1.348 1.062"], "held point 1": ["O -2.159 -0.441 -0.503", "Si -0.754 -0.732 0.330", "O -0.820 -0.502 1.964", "Si -0.034 -0.839 3.352", "O 1.321 0.097 3.431", "Si 2.005 1.271 2.515", "O 2.575 0.601 1.140", "Si 2.178 0.011 -0.344", "O 0.774 -0.817 -0.298", "O 0.893 2.406 2.160", "Si -0.459 2.530 1.192", "O -0.503 1.346 0.107", "O -0.485 1.570 -2.472", "O -0.932 -2.439 0.243", "O -0.650 -2.791 -2.437", "O -0.884 -0.565 -3.641", "H -2.339 0.505 -0.606", "H -0.918 -0.493 4.481", "H 0.386 -2.255 3.401", "H 3.113 1.867 3.262", "H 2.129 1.128 -1.308", "H 3.235 -0.950 -0.721", "H -0.365 3.851 0.521", "H -1.626 2.526 2.110", "H 0.375 1.922 -2.749", "H -0.738 -2.756 -1.446", "H -0.462 1.538 -1.455", "H -1.805 -2.765 0.507", "H -0.769 -1.444 -3.096", "H 0.219 -3.185 -2.608", "H -1.803 -0.538 -3.959", "H -0.696 0.344 -3.073"]}, "run_times": ["search by a learned potential (OrbMol-v2) plus a model of solvation (32 atoms): 904 s on 32 vCPUs (AMD EPYC).", "convergence of saddles, with the descents to their ends, by B3LYP-D4 in C-PCM water, in PySCF, 6 runs (32 atoms): 1,104 to 2,190 s each on 16 vCPUs (AMD EPYC, Intel Xeon).", "relaxation of the lowest candidates by B3LYP-D4 in C-PCM water, in PySCF, 5 runs (23 to 32 atoms): 489 to 941 s each on 16 vCPUs (AMD EPYC, Intel Xeon).", "vibrations by B3LYP-D4 in C-PCM water, in PySCF, 9 runs (23 to 32 atoms): 431 to 1,850 s each on 32 vCPUs (AMD EPYC, Intel Xeon).", "def2-TZVPD single points in PySCF, in four functionals in SMD water, and in ωB97M-V also in C-PCM and a vacuum, 11 runs (23 to 32 atoms): 454 to 2,030 s each on 8 vCPUs (AMD EPYC, Intel Xeon).", "search by a learned potential (OrbMol-v2) plus a model of solvation, 5 runs (12 to 32 atoms): 147 to 845 s each on 16 vCPUs (AMD EPYC, Intel Xeon).", "relaxed scan of a bond by B3LYP-D4 in C-PCM water, in PySCF (32 atoms): 906 s on 16 vCPUs (AMD EPYC).", "relaxation of the lowest candidates by B3LYP-D4 in C-PCM water, in PySCF (20 atoms): 63 s on 8 vCPUs (Intel Xeon).", "vibrations by B3LYP-D4 in C-PCM water, in PySCF (20 atoms): 506 s on 16 vCPUs (AMD EPYC).", "relaxation of the lowest candidates by B3LYP-D4 in C-PCM water, in PySCF, 2 runs (3 to 12 atoms): 17 to 133 s each on 4 vCPUs (AMD EPYC).", "vibrations by B3LYP-D4 in C-PCM water, in PySCF, 2 runs (3 to 12 atoms): 7 to 235 s each on 4 vCPUs (AMD EPYC, Intel Xeon).", "search by a learned potential (OrbMol-v2) plus a model of solvation (3 atoms): 10 s on 4 vCPUs (AMD EPYC).", "def2-TZVPD single points in PySCF, in four functionals in SMD water, and in ωB97M-V also in C-PCM and a vacuum, 3 runs (3 to 20 atoms): 18 to 708 s each on 4 vCPUs (AMD EPYC, Intel Xeon)."]}